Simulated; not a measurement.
{"formula": "Mg3Zn", "space_group": "Cmcm", "property": "electric field gradients and quadrupole couplings", "method": {"name": "r²SCAN", "program": "dft", "known_error": "In our tests on 74 crystals, 83 quadrupole couplings of various elements lay typically 10% from the measured ones, and within 25% four times in five, though small ones can be far off."}, "notes": ["The gradients are for atoms at rest. Vzz is the tensor's principal value of largest size. A coupling is the size of eQVzz/h, for the isotope's tabulated quadrupole moment Q (Stone, IAEA, INDC(NDS)-0833, 2021). A site's number counts its element's sites in the structure's order."], "caution": "Some of these results are doubtful; see the notes after them.", "structure": {"cell": {"a": 3.219, "b": 10.952, "c": 9.059}, "sites": [["Mg", "4c", 0, 0.0395, 0.25], ["Mg", "8f", 0, 0.3643, 0.0348], ["Zn", "4c", 0, 0.7551, 0.25]], "relaxed_in": "r²SCAN", "starting_structure": "a calculated one from the Open Quantum Materials Database"}, "values": {"sites": {"Mg1": {"Vzz_1e21_V_per_m2": 0.38, "asymmetry": 0.54, "isotope": "25Mg", "quadrupole_coupling_size_MHz": 1.84, "highest_NQR_line_MHz": 0.524}, "Mg2": {"Vzz_1e21_V_per_m2": -0.26, "asymmetry": 0.28, "isotope": "25Mg", "quadrupole_coupling_size_MHz": 1.26, "highest_NQR_line_MHz": 0.373}, "Zn": {"Vzz_1e21_V_per_m2": -3.46, "asymmetry": 0.76, "Vzz_axis": "along c", "isotope": "67Zn", "quadrupole_coupling_size_MHz": 10.2, "highest_NQR_line_MHz": 2.81}}}, "ground_state": {"method": "r²SCAN", "program": "dft", "energy_above_hull_meV_per_atom": 10, "magnetic_order": "none"}, "notes_on_the_results": {"notes": ["At Mg1 and Mg2, a coarser mesh of k-points may change the gradient by up to a quarter, or by 0.04 × 10²¹ V/m² where it is small.", "The remaining notes are on the crystal's structure and ground state.", "Learned potentials relaxed some other structures of this formula and put them higher, and DFT didn't calculate them, so one may still be lower."]}, "run_times": {"this_property": ["r²SCAN single point with electric field gradients, 2 runs (8 atoms): 8 s (1,176 k-points) and 13 s (2,880 k-points) on 16 vCPUs (AMD EPYC)."]}}